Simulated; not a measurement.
{"formula": "Ca8LaPt6", "space_group": "R-3", "property": "Bader charges", "method": {"name": "r²SCAN, with Bader's analysis of the density", "program": "our DFT code", "known_error": "In our tests on over 100 crystals, our DFT code's and VASP's mean charges of an element differed by 0.01 e in the median, and by about 0.3 e at most, in perchlorates, where our DFT code's match a calculation with all the electrons."}, "notes": ["A Bader charge is not an oxidation state: in a salt it's usually smaller, and in an alloy it also counts how the atoms share the space.", "Our own script averages the atoms' charges, and gives any maximum of the density on a bond between two like atoms of a non-metal or metalloid to those atoms.", "Electrons between the atoms, as in an electride, count as an atom's unless the density has a maximum there.", "The values leave out spin–orbit coupling."], "structure": {"cell": {"a": 8.509, "c": 18.308}, "sites": [["Ca", "6c", 0, 0, 0.3387], ["Ca", "18f", 0.01, 0.3219, 0.2209], ["La", "3a", 0, 0, 0], ["Pt", "18f", 0.0021, 0.3272, 0.0552]], "relaxed_in": "r²SCAN", "starting_structure": "a calculated one from the Alexandria database"}, "values": {"mean_charges_e": {"Ca": 1.32, "La": 1.42, "Pt": -2.0}, "mean_basin_volumes_Å3": {"Ca": 15.2, "La": 22.5, "Pt": 39.8}}, "ground_state": {"method": "r²SCAN", "program": "our DFT code", "energy_above_hull_meV_per_atom": 35, "magnetic_order": "none"}, "run_times": {"this_property": ["Our DFT code, r²SCAN single point with Bader charges (15 atoms, 324 k-points): 32 s on 16 vCPUs (Intel Xeon)."]}}